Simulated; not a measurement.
{"formula": "KTaO3", "space_group": "Pm-3m", "property": "an insulator's quasiparticle gap, as photoemission measures it", "method": {"name": "G₀W₀, starting from the crystal as relaxed in r²SCAN", "program": "dft", "settings": {"start": "r²SCAN"}, "as_run": ["G₀W₀ from r²SCAN, by the DFT code, on the structure that r²SCAN relaxed in the DFT code, with the screening's full dependence on frequency and without spin–orbit coupling or phonons."], "by_quantity": ["band gap, least direct gap: G₀W₀ from r²SCAN"], "in_general": "One step of many-body perturbation theory corrects a starting functional's band edges for screened exchange and correlation. Excitons, phonons and spin–orbit coupling, which usually lower absorption edges, are left out. Started from r²SCAN it averaged 0.1 eV above 24 simple solids' measured gaps, and started from HSE06 0.3, scattering by 0.2. From r²SCAN, shallow filled d levels left gaps too narrow, by 1.4 eV in CuCl and 0.5 in ZnO, probably partly because our basis is incomplete. The DFT code calculates the quasiparticle levels. Our own scripts extrapolate them in plane waves and k-points, interpolate the corrections onto the crystal's denser bands, and for heavy atoms may estimate spin–orbit coupling from its effect in r²SCAN."}, "notes": ["G₀W₀ from r²SCAN, by the DFT code, on the structure that r²SCAN relaxed in the DFT code, with the screening's full dependence on frequency and without spin–orbit coupling or phonons."], "structure": {"cell": {"a": 3.99}, "sites": [["K", "1a", 0, 0, 0], ["Ta", "1b", 0.5, 0.5, 0.5], ["O", "3c", 0, 0.5, 0.5]], "relaxed_in": "r²SCAN", "starting_structure": "a measured one from the Crystallography Open Database"}, "values": {"band_gap_by_G₀W₀_from_r²SCAN_in_eV": 3.89, "least_direct_gap_by_G₀W₀_from_r²SCAN_in_eV": 4.6, "excess_of_the_least_direct_gap_over_the_band_gap_by_G₀W₀_from_r²SCAN_in_eV": 0.71}, "notes_on_the_results": {"notes": ["Band gap by G₀W₀: 3.89 eV, indirect, from R to Γ. The least direct gap is 4.60 eV, at Γ.", "In r²SCAN, G₀W₀'s two edge states lie 2.62 eV apart. With bare exact exchange in place of r²SCAN's exchange and correlation they would lie 12.5 eV apart, so screening takes back 8.6 eV. The quasiparticles' weights Z are 0.75 at the top and 0.81 at the bottom.", "Convergence: 128 k-points, with the screening and the empty bands cut off at 100 eV, give an unconverged 3.47 eV. Extrapolating the mesh, from 32 and 128 points, changes that by +0.02 eV. Extrapolating the basis, by runs with harder PAW files and cutoffs of up to 400 eV on a coarser mesh, and by a remainder that is fitted to higher cutoffs in small cells, changes it by +0.40 eV. The numerical error is about ±0.07 eV, mostly from the basis.", "Spin–orbit coupling narrows r²SCAN's gap by 0.15 eV, and with its effect on each edge G₀W₀ would give about 3.75 eV."], "on_the_method": {"caveats": ["The numerical error is about ±0.07 eV, mostly from the basis."], "uncertainty_of_the_calculation": {"band gap": "0.07 eV"}}}, "run_times": {"this_calculation": ["G₀W₀@r²SCAN quasiparticle energies with their ground state, 6 runs (5 atoms): from 3 s (2×2×2 k-mesh, 164 bands, 100 eV screening cutoff) to 3.4 min (2×2×2 k-mesh, 1,181 bands, 400 eV screening cutoff) on 4 vCPUs (AMD EPYC), summing to 5.3 min.", "r²SCAN single point with band energies (5 atoms, 128 k-points, bands at 8 k-points): 1 s on 4 vCPUs (AMD EPYC).", "r²SCAN+SOC single point with band energies (5 atoms, 128 k-points, with a search for the band edges over many further k-points): 38 s on 4 vCPUs (Intel Xeon).", "Together these used 24 vCPU-minutes."]}}